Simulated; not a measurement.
{"formula": "Ba3InRu2O9", "space_group": "P6_3/mmc", "property": "magnetocrystalline anisotropy and orbital moments", "method": {"name": "r²SCAN with spin–orbit coupling, in the projected form, by second variation", "program": "dft", "known_error": "Our tests hardly cover such a crystal, and so don't give its error. r²SCAN has no unique form for spins that can tilt. On 60 random magnets with small cells, in the DFT code but with older PAW data and coarser k-meshes, the spin–orbit part in its multicollinear form, which we trust less, differed from the projected form's by a median of 21%, and had the other sign for 6. In the projected form, second variation came within 10% of self-consistent runs for 56 of the 58 of those that had both."}, "notes": ["With 4d and 5d ions we have set three insulators against measurements, whose sizes are uncertain by a factor of two or three. For SrRu₂O₆ and NaOsO₃ r²SCAN gave the measured easy axis, but a smaller size, by up to about five times, or fifteen with canting left out. For (NH₄)₂ReF₆, with rubidium standing in for its ammonium, it gave about twice the size that a powder's susceptibility suggests, and the other sign.", "The anisotropy is for 0 K, and includes the dipolar energy. We haven't tested the orbital moments against measurements.", "An element's sites are numbered as they come in the structure.", "The remaining notes are on the crystal's structure and ground state.", "r²SCAN can choose the wrong magnetic order, or give one to a crystal that really has none."], "caution": "The crystal's structure or ground state is in some doubt; see the notes after the results.", "structure": {"cell": {"a": 5.855, "c": 14.258}, "sites": [["Ba", "2b", 0, 0, 0.25], ["Ba", "4f", "1/3", "2/3", 0.0926], ["In", "2a", 0, 0, 0], ["Ru", "4f", "1/3", "2/3", 0.6603], ["O", "6h", 0.5117, 0.0234, 0.25], ["O", "12k", 0.1721, 0.3442, 0.5865]], "relaxed_in": "r²SCAN", "starting_structure": "a measured one from the Crystallography Open Database"}, "values": {"anisotropy_constant_MJ_per_m3": -3.72, "anisotropy_energy_meV_per_magnetic_atom": -2.5, "easy_plane_at_right_angles_to": "c", "direction_is_clear_of_the_known_error": null, "orbital_moments_μB": {"spins along c": {"Ru": -0.015, "O1": 0.006, "O2": 0.005}, "spins along a": {"Ru": 0.018, "O1": 0.006, "O2": 0.005}}}, "ground_state": {"method": "r²SCAN", "program": "dft", "energy_above_hull_meV_per_atom": 0, "magnetic_order": "antiferromagnetic"}, "notes_on_the_results": {"notes": ["In the calculated order, spins are parallel out to 2.56 Å, and opposed in all of the Ru–Ru pairs at 5.69 Å and in none at 5.86 Å. The real crystal's pattern can be another.", "These values may be far off, even in sign, since it is an insulator whose Ru has a d orbital of the minority spin that is 62% full.", "Spin–orbit coupling is added to the collinear state by second variation. In r²SCAN the spin moments within atomic spheres are Ru ±1.37, O1 ±0.09, O2 ±0.13 μB. Without spin–orbit coupling, and on a rough k-mesh, the gap is about 0.7 eV.", "The spins come out lying in the plane at right angles to c. Along c they cost 2.46 meV per magnetic atom more, so K = −3.72 MJ/m³.", "In meV per magnetic atom, the energy along a less that along c is made of −2.45 from spin–orbit coupling in second variation and +0.00 from the dipolar fields between the atoms (without a sample's shape). Half the change in each element's spin–orbit energy is Ba +0.19, In −0.04, Ru −2.72, O −0.04. That splits what two elements cause together equally between them, and would add up to the first part if second order were exact.", "Orbital moments are means over a site's atoms, projected on orthogonalised (Löwdin) atomic orbitals, in second variation, and positive where parallel to the atom's spin.", "The dipolar part is summed over the spin density of the run without spin–orbit coupling. It leaves out each atom's field on itself, taking an atom to be all the points that lie nearest to it. With touching spheres as the atoms, it would be −0.01 meV per magnetic atom, in place of +0.00.", "In its projected form, r²SCAN sees the spin density only along the direction that is being tested, so a tilt of the spins away from that direction has no exchange field.", "The finest k-mesh has 400 points, with a smearing of 0.05 eV. The directions are compared by their free energies at that smearing. The PAW data and the cutoff, of 594 eV, are the defaults of the DFT code.", "The remaining notes are on the crystal's structure and ground state.", "Without a U, the gap in r²SCAN of a compound with moments on an open d shell can be several times too narrow.", "The ground state leaves out spin–orbit coupling, which is strong on Ru, and can change or remove the moments, and with them the order and any gap."]}, "run_times": {"this_property": ["r²SCAN single point (30 atoms, 50 k-points, spin-polarised): 34 s on 8 vCPUs (Intel Xeon).", "NumPy and SciPy, dipolar sum over the spin density: 27 s on 8 vCPUs (Intel Xeon).", "r²SCAN single point with force-theorem magnetic anisotropy, continued from the converged state, 2 runs (30 atoms, 50 k-points, spin-polarised): 1.8 min and 4.7 min (400-point k-mesh for the non-self-consistent bands) on 8 vCPUs (Intel Xeon).", "Together these used 60 vCPU-minutes."]}}